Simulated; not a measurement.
{"formula": "Al2AmCmO6", "space_group": "Imm2", "property": "electric field gradients and quadrupole couplings", "method": {"name": "r²SCAN", "program": "dft", "known_error": "In our tests on 74 crystals, none a known magnet or with a U, 83 quadrupole couplings lay typically 10% from the measured ones, but small ones can be far off, and in four salts with nearly degenerate d orbitals Fe's Mössbauer splittings were mostly 1.6 to 3 times too large."}, "notes": ["The gradients are for atoms at rest. Vzz is the tensor's principal value of largest size. A coupling is the size of eQVzz/h, for the isotope's tabulated quadrupole moment Q (Stone, IAEA, INDC(NDS)-0833, 2021). A site's number counts its element's sites in the structure's order.", "Spin–orbit coupling is left out, which can move the gradients at and beside Am and Cm. In our tests it moved some heavy elements' by next to nothing, and Bi's in Bi₂Se₃ by over half.", "The gradients are those of the magnetic state, whose order, uneven filling of the orbitals or slight distortion can give a site a gradient or an asymmetry that the structure's symmetry forbids. Where it makes a site's atoms differ, the largest is given. An NQR line leaves out the hyperfine field of that order, which would split it.", "The remaining notes are on the crystal's structure and ground state.", "Nearly all the compounds of Am and Cm from which the hull is built are copies of like elements' compounds, so a missing competing phase is likelier than usual.", "A partly filled 5f shell has several states in r²SCAN, and a calculation can end in one that is up to 0.1 eV per atom above the lowest, with another gap and another ranking of the magnetic orders. An order of the 5f electrons can distort a crystal far more here than it really does: in our tests it strained a cubic one by 3.5%. In our tests against measurement, r²SCAN bound trivalent americium too weakly, by about 0.8 eV for each Am atom, and tetravalent by 0.4. So it can make americium divalent where it really isn't.", "The ground state's moments on americium are the spins alone, without the orbital moments that spin–orbit coupling brings. In trivalent americium, the usual kind, the orbital moment cancels the spin, so americium may really have no moment.", "r²SCAN puts the filled 5f levels of americium too high and the empty ones too low, so the real gap may be much wider than r²SCAN's, as it was by 1.5 to 2 eV in our tests of three dioxides.", "The ground state's two gaps alone don't show whether spin–orbit coupling has inverted the bands.", "r²SCAN can choose the wrong magnetic order, or give one to a crystal that really has none."], "caution": "Some of these results are doubtful; see the notes after them.", "values": {"sites": {"Al": {"Vzz_1e21_V_per_m2": 0.25, "asymmetry": 0.9, "Vzz_axis": "along a", "isotope": "27Al", "quadrupole_coupling_size_MHz": 0.878, "highest_NQR_line_MHz": 0.236}, "Am": {"Vzz_1e21_V_per_m2": null}, "Cm": {"Vzz_1e21_V_per_m2": null}, "O1": {"Vzz_1e21_V_per_m2": 2.14, "asymmetry": 0.91, "isotope": "17O", "quadrupole_coupling_size_MHz": 1.32, "highest_NQR_line_MHz": 0.355}, "O2": {"Vzz_1e21_V_per_m2": 2.15, "asymmetry": 0.68, "isotope": "17O", "quadrupole_coupling_size_MHz": 1.33, "highest_NQR_line_MHz": 0.371}, "O3": {"Vzz_1e21_V_per_m2": 1.68, "asymmetry": 0.6, "isotope": "17O", "quadrupole_coupling_size_MHz": 1.04, "highest_NQR_line_MHz": 0.293}}}, "structure": {"cell": {"a": 5.297, "b": 7.456, "c": 5.352}, "sites": [["Al", "4d", 0, 0.2499, 0], ["Am", "2a", 0, 0, 0.4949], ["Cm", "2b", 0, 0.5, 0.5052], ["O", "2a", 0, 0, 0.9378], ["O", "2b", 0, 0.5, 0.065], ["O", "8e", 0.2494, 0.2841, 0.7491]], "relaxed_in": "r²SCAN", "starting_structure": "a guess, made by putting other elements into another crystal's structure, with its cell estimated from like compounds, by learned potentials and a fit to DFT's volumes"}, "ground_state": {"method": "r²SCAN", "program": "dft", "energy_above_hull_meV_per_atom": 9, "magnetic_order": "ferrimagnetic"}, "notes_on_the_results": {"notes": ["In 10²¹ V/m², Vzz comes out as −21.2 (asymmetry 0.72) at Am and −21.5 (asymmetry 0.69) at Cm. That isn't given as a value, since the f shell may be partly filled, and this calculation can't be relied on for which of its orbitals are filled.", "By Löwdin's projections, Al's p orbital along the axis of Vzz holds 0.45 electrons, and the two across it 0.45 each on average. These counts move charge from anions to cations, so they compare only between sites with like neighbours, and to about 0.03 electron. In our tests an imbalance of under 0.2 electron followed the gradient poorly.", "Where the asymmetry is near 1, Vzz's sign and axis say little.", "The remaining notes are on the crystal's structure and ground state.", "The crystal's relaxation began in space group Cm with 10 atoms in the primitive cell, and ended within 0.03 Å of the higher symmetry of space group Imm2."]}, "run_times": {"this_property": ["r²SCAN single point with electric field gradients (10 atoms, 7×7×7 k-mesh, spin-polarised): 31 s on 16 vCPUs (Intel Xeon).", "r²SCAN single point (10 atoms, 7×7×7 k-mesh, spin-polarised): 40 s on 16 vCPUs (Intel Xeon).", "Together these used 19 vCPU-minutes."]}}